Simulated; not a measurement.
{"formula": "RbI2", "space_group": "I4/mmm", "property": "phonon spectrum", "method": {"name": "harmonic phonons by finite displacements in r²SCAN+rVV10", "program": "The DFT code for the forces and phonopy 4.13 for the interpolation, with our own scripts for the force constants and sums", "known_error": "In our tests of r²SCAN on insulators without moments, the highest optical frequency at Γ, without any longitudinal shift, was typically 1.3% from the measured one (91 crystals) and the entropy at 298 K 1.2% (62), with nine in ten within about 6 and 4%, but one soft polar mode was 30% too low."}, "notes": ["The force constants are from frozen waves at 4 distinct wavevectors, on a superlattice that is at least 9 Å across.", "The LO–TO splitting is from Born charges and ε∞ found by perturbation theory with r²SCAN.", "The sums over the modes are given whether or not the crystal survives to each temperature, and leave out anharmonicity and thermal expansion.", "An instability between the calculated wavevectors could be missed, as could a weak one to a uniform strain.", "The Debye temperature is that of a Debye spectrum with the same mean frequency, and can lie far from the usual one, which rests on the sound waves.", "The dispersion's lines are in the reciprocal axes of the conventional cell, and run from Γ up to the wave that doubles the primitive cell. A point with * is interpolated, which is least sure for the lowest branches, and can make a real mode imaginary. At ζ = 0 the longitudinal modes have their shift for that direction. On a superlattice under 10 Å across, a low mode with * can be off by half or more, as one was in our test of HfVGe. Here the interpolation may well make the lowest modes too soft.", "A negative frequency is an imaginary one.", "Wavevectors q are in the reciprocal axes of the conventional cell.", "The values leave out spin–orbit coupling.", "The remaining notes are on the crystal's structure and ground state.", "The gap of a halide in r²SCAN+rVV10 is typically 25 to 35% too narrow, by our tests.", "With spin–orbit coupling a gap in r²SCAN+rVV10 is usually too narrow, so it needn't be nearer the real one than the gap without."], "caution": "Some of these results are doubtful; see the notes after them.", "structure": {"cell": {"a": 4.835, "c": 24.19}, "sites": [["Rb", "4e", 0, 0, 0.145], ["I", "4e", 0, 0, 0.3051], ["I", "4e", 0, 0, 0.4403]], "relaxed_in": "r²SCAN+rVV10", "starting_structure": "a calculated one, made by putting other elements into a structure from the Materials Project or the Crystallography Open Database and relaxing it with the learned potential PET-OMat"}, "values": {"has_imaginary_modes": null, "highest_frequency_cm-1": 160, "optical_frequencies_at_gamma_cm-1": [21, 21, 31, 31, 52, 55, 60, 67, 67, 84, 84, 86, 86, 87, 160], "frequencies_at_zone_boundary_cm-1": {"q = (0, 0, 1)": [5, 5, 16, 16, 32, 32, 33, 47, 51, 68, 68, 84, 84, 86, 86, 87, 107, 160], "q = (1/2, 0, 1/2)": [22, 25, 30, 31, 35, 48, 52, 56, 63, 67, 68, 68, 72, 75, 81, 93, 99, 152], "q = (1/2, 1/2, 0)": [25, 27, 29, 31, 36, 40, 42, 44, 45, 69, 73, 74, 83, 89, 89, 90, 90, 150]}, "dispersion_cm-1": {"(ζ, 0, 0)": {"ζ = 0": [0, 0, 0, 21, 21, 31, 33, 52, 55, 60, 67, 67, 84, 85, 85, 87, 101, 160], "ζ = 1/4*": [-4, 22, 23, 29, 31, 36, 38, 51, 58, 63, 67, 73, 79, 80, 83, 89, 100, 156], "ζ = 1/2*": [19, 25, 27, 37, 37, 45, 52, 56, 64, 67, 68, 68, 70, 78, 79, 94, 99, 152], "ζ = 3/4*": [23, 28, 29, 32, 32, 37, 40, 49, 54, 67, 69, 74, 79, 80, 80, 89, 107, 155], "ζ = 1": [5, 5, 16, 16, 32, 32, 33, 47, 51, 68, 68, 84, 84, 86, 86, 87, 107, 160]}, "(ζ, ζ, 0)": {"ζ = 0": [0, 0, 0, 21, 21, 31, 33, 52, 55, 60, 67, 67, 84, 85, 85, 87, 101, 160], "ζ = 1/8": [9, 11, 24, 24, 27, 33, 35, 53, 55, 59, 68, 70, 84, 85, 86, 86, 96, 157], "ζ = 1/4*": [11, 21, 29, 30, 36, 40, 40, 48, 61, 66, 70, 74, 76, 84, 88, 89, 92, 154], "ζ = 3/8*": [21, 26, 33, 34, 35, 39, 39, 49, 55, 62, 72, 74, 82, 88, 89, 89, 90, 151], "ζ = 1/2": [25, 27, 29, 31, 36, 40, 42, 44, 45, 69, 73, 74, 83, 89, 89, 90, 90, 150]}, "(0, 0, ζ)": {"ζ = 0": [0, 0, 0, 21, 21, 31, 31, 52, 58, 67, 67, 84, 84, 85, 85, 87, 106, 160], "ζ = 1/4*": [2, 2, 10, 20, 20, 31, 31, 52, 57, 67, 67, 84, 84, 85, 85, 87, 106, 160], "ζ = 1/2*": [3, 3, 19, 19, 20, 32, 32, 51, 54, 67, 67, 84, 84, 86, 86, 87, 106, 160], "ζ = 3/4*": [5, 5, 17, 17, 29, 32, 32, 50, 52, 68, 68, 84, 84, 86, 86, 87, 107, 160], "ζ = 1": [5, 5, 16, 16, 32, 32, 33, 47, 51, 68, 68, 84, 84, 86, 86, 87, 107, 160]}}, "density_of_states": {"bin_width_cm-1": 10, "percent_of_modes": [1, 3, 14, 16, 7, 8, 11, 13, 14, 6, 2, 0, 0, 0, 0, 5]}, "mean_frequency_cm-1": 62, "mean_frequency_by_element_cm-1": {"Rb": 62, "I": 62}, "debye_temperature_of_the_mean_frequency_K": 119, "widest_gap_cm-1": 43, "branch_groups": [{"branches": 17, "range_cm-1": [0, 107], "kinetic_energy_percent": {"I": 65, "Rb": 35}}, {"branches": 1, "range_cm-1": [150, 160], "kinetic_energy_percent": {"I": 100}}], "zero_point_energy_meV_per_atom": 11.6, "vibrational_free_energy_meV_per_atom": {"50 K": 8, "100 K": -6, "200 K": -49, "298 K": -104, "600 K": -318, "1000 K": -662}, "vibrational_entropy_J_per_K_mol_atoms": {"50 K": 17.7, "100 K": 32.4, "200 K": 49.0, "298 K": 58.8, "600 K": 76.2, "1000 K": 88.9}, "isochoric_heat_capacity_J_per_K_mol_atoms": {"50 K": 18.9, "100 K": 23.0, "200 K": 24.4, "298 K": 24.7, "600 K": 24.9, "1000 K": 24.9}, "isochoric_specific_heat_at_298_K_J_per_g_K": 0.218, "mean_on_site_force_constant_N_per_m": {"Rb": 23, "I": 38}, "rms_displacement_along_one_axis_at_298_K_Å": null, "rms_displacement_along_one_axis_at_0_K_Å": null, "rms_displacement_by_axis_at_298_K_Å": null}, "ground_state": {"method": "r²SCAN+rVV10", "program": "dft", "energy_above_hull_meV_per_atom": 35, "magnetic_order": "none"}, "notes_on_the_results": {"notes": ["No mode is imaginary at the wavevectors that were calculated. Between them the interpolation dips to 5i cm⁻¹ in a few modes, which is probably its own error. Calculated directly at q = (1/8, 1/8, 0), where it gave 4i, the lowest mode is 9 cm⁻¹.", "The mode of 5 cm⁻¹ at the zone-boundary point q = (0, 0, 1) is within the calculation's noise of zero, and so might be imaginary.", "The optical frequencies at Γ are without the shift of the longitudinal modes, which takes none above the highest.", "The zone's boundary is listed only where a wave doubles the cell. The softest mode there has 67% of its kinetic energy on I and 33% on Rb, and moves the atoms mostly perpendicular to c.", "The displacements are unsettled and may be far off, and the sums at 50 to 200 K are less sure than the rest, since they rest on the longest waves, which the interpolation makes too soft."]}, "run_times": {"this_property": ["r²SCAN+rVV10 single point, 2 runs (6 atoms): 14 s (96 k-points) and 15 s (200 k-points) on 4 vCPUs (Intel Xeon).", "r²SCAN+rVV10 single point, 21 runs: from 16 s (6 atoms, 200 k-points) to 1.9 min (48 atoms, 12 k-points) on 16 vCPUs (Intel Xeon), summing to 13 min.", "r²SCAN DFPT permittivity and Born charges with their ground state (6 atoms, 64 k-points, further k-points of its own for the field's response): 57 s on 4 vCPUs (Intel Xeon).", "phonopy, phonon spectrum and thermal properties from given force constants (6 atoms): 3 s on 4 vCPUs (AMD EPYC).", "phonopy, phonon density of states from given force constants (6 atoms): 2 s on 4 vCPUs (AMD EPYC).", "phonopy, phonon dispersion from given force constants (6 atoms): 3 s on 4 vCPUs (AMD EPYC).", "Together these used 3.5 vCPU-hours."]}}